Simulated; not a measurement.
{"formula": "CaAg5F8", "space_group": "I-4", "property": "magnetic ordering temperature, exchange couplings and magnons", "method": {"name": "r²SCAN fit to collinear orders' energies, with a classical Monte Carlo", "program": "The DFT code and UppASD 6.0.2", "known_error": "Our tests had too few crystals with such spins to give its error."}, "notes": ["These values belong to the calculated collinear order, which may well not be the real one, and another order would have others.", "The couplings are from the energies of collinear orders, with the relaxed crystal held. 6 runs were made, in cells of up to 28 atoms. The k-meshes have 54 to 63 points.", "The model leaves out anisotropy, which can hold a collinear order against a small gain.", "The Curie–Weiss temperature is much rougher than an ordering temperature, and can have the wrong sign where couplings compete.", "A coupling's neighbours are the number of such pairs that an atom of its first site has, on average.", "With the same couplings, quantum spins S would have mean-field and Curie–Weiss temperatures (S + 1)/S times as large as these classical ones.", "An element's sites are numbered as they come in the structure.", "The remaining notes are on the crystal's structure and ground state.", "r²SCAN can choose the wrong magnetic order, or give one to a crystal that really has none."], "caution": "Some of these results are doubtful; see the notes after them.", "values": {"curie_temperature_K": null, "mean_field_temperature_K": null, "curie_weiss_temperature_K": 9.9, "model_keeps_the_order": false, "magnon_bandwidth_meV": null, "mean_spins_with_what_they_induce_μB": {"Ag1": 1.0}, "chief_couplings": [{"pair": "Ag1–Ag1", "distance_Å": 6.28, "neighbours": 8, "J_meV": 0.04}, {"pair": "Ag1–Ag1", "distance_Å": 6.95, "neighbours": 4, "J_meV": 0.71}, {"pair": "Ag1–Ag1", "distance_Å": 7.83, "neighbours": 2, "J_meV": -0.29}]}, "structure": {"cell": {"a": 6.947, "c": 7.835}, "sites": [["Ag", "2a", 0, 0, 0], ["Ag", "8g", 0.0818, 0.2582, 0.6423], ["Ca", "2c", 0, 0.5, 0.25], ["F", "8g", 0.0436, 0.3045, 0.9871], ["F", "8g", 0.0668, 0.1935, 0.3204]], "relaxed_in": "r²SCAN", "starting_structure": "a calculated one from the Alexandria database"}, "ground_state": {"method": "r²SCAN", "program": "dft", "energy_above_hull_meV_per_atom": 20, "magnetic_order": "ferromagnetic", "kind_of_order_is_decided_in_this_method": false}, "notes_on_the_results": {"notes": ["They are fitted to E = −Σ J e·e over pairs of unit vectors, so a positive J favours parallel spins. There are 3 couplings, out to 7.8 Å, which take in those of longer bonds. They have as many terms as there are energies, so nothing tests the fit. Divalent silver is like divalent copper, for which KCuF₃ came out over four times too warm, and it has hardly been tested here.", "All of one atom's couplings add up to: Ag1 +2.56 meV.", "Cooled in UppASD, the model ends in a spiral with a period of about 17 Å, 0.45 meV per spin below this order. That gain is 26.1% of the cooled state's energy. In that state the Ag1–Ag1 pairs at 6.28 Å that are parallel in this order have a mean cosine of +0.12, and the Ag1–Ag1 pairs at 7.83 Å that are parallel in this order have a mean cosine of −0.97.", "In a classical Monte Carlo (UppASD) the cooled state orders at 9.4 K, against 13 K in mean field. Since that state isn't the collinear order that was calculated, neither of its temperatures is given as a value.", "The remaining notes are on the crystal's structure and ground state.", "The magnetic order is undecided, since the lowest states are too close to rank with confidence.", "Without a U, the gap in r²SCAN of a compound with moments on an open d shell can be several times too narrow."]}, "run_times": {"this_property": ["r²SCAN single point, 6 runs (28 atoms, spin-polarised): from 14 s (54 k-points) to 46 s (60 k-points) on 16 vCPUs (AMD EPYC), summing to 2.8 min.", "UppASD, classical Heisenberg Monte Carlo temperature scan with the model's ground state (1 spin and 7 couplings per cell, supercells of some thousands of spins): 24 s on 16 vCPUs (AMD EPYC).", "Together these used 50 vCPU-minutes."]}}